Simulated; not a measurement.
{"formula": "C6H14ClNO3Zn", "space_group": "P-1", "property": "orbital make-up of the electronic states", "method": {"name": "r²SCAN+rVV10, with Löwdin's projections of the states", "program": "our DFT code", "known_error": "In our tests on 61 crystals, our DFT code and VASP agreed within 0.05 eV on a centre and 1 point on a share nine times in ten, but another choice of orbitals often changes a share by 10 to 60% of itself, and typically moves a centre by 0.1 eV, or by 0.3 for an early metal's d and 0.7 for a metal's p."}, "notes": ["Our DFT code projects the states on free atoms' orbitals, made orthogonal by Löwdin's method, and our own script averages over energy, so counts and shares are approximate.", "A shell's centre is the mean energy of the middle 80% of its filled states, over all its element's atoms, and its marks are the means around their 10% and 90% points. Its count includes its share of the bonds, so a formally empty shell has one too.", "What a shell has below the lowest energy that is counted, as in the 2s bands of N, O and F, is left out, so its count can be short.", "In our tests against measurement (in arXiv:1505.05245 and arXiv:2007.11150), r²SCAN put the d states of Zn and Cd 1.6 to 3.2 eV too high.", "Energies are from the valence-band top, and states are counted down to −12 eV, or −17 for Zn 3d. A shell may have gaps between its marks, so its centre is a mean and needn't be a level. Weight in a distant band can pull a mark far out, and the centre too.", "The shares of the highest filled and the lowest empty state are means over any states that are degenerate with them. Those within 0.3 eV can differ, since a flatter band nearby can outweigh that state.", "The remaining notes are on the crystal's structure and ground state.", "In a crystal of molecules, the gap in r²SCAN+rVV10 was typically 35 to 45% narrower than by G₀W₀ in our tests."], "caution": "Some of these results are doubtful; see the notes after them.", "values": {"filled_shells": {"N 2p": {"electrons_per_atom": 3.5, "centre_eV": -4.42, "lower_mark_eV": -9.6, "upper_mark_eV": -0.2}, "H 1s": {"electrons_per_atom": 0.7, "centre_eV": -5.22, "lower_mark_eV": -9.7, "upper_mark_eV": -1.5}, "Zn 3d": {"electrons_per_atom": 10.0, "centre_eV": -4.54, "lower_mark_eV": -5.5, "upper_mark_eV": -2.9}, "C 2p": {"electrons_per_atom": 2.8, "centre_eV": -5.16, "lower_mark_eV": -8.3, "upper_mark_eV": -2.2}, "O 2p": {"electrons_per_atom": 4.8, "centre_eV": -3.82, "lower_mark_eV": -8.2, "upper_mark_eV": -0.7}, "Cl 3p": {"electrons_per_atom": 5.7, "centre_eV": -1.33, "lower_mark_eV": -3.4, "upper_mark_eV": -0.7}}, "shares_within_0.3_eV_of_the_valence_band_top_percent": {"N 2p": 34, "O 2p": 23, "Zn 3d": 11, "H 1s": 10, "Cl 3p": 10, "C 2p": 7, "the rest": 6}, "shares_within_0.3_eV_of_the_conduction_band_bottom_percent": {"H 1s": 17, "C 2p": 16, "Cl 3p": 3, "O 2p": 2, "N 2p": 1, "the rest": 61}, "shares_of_the_highest_filled_state_percent": {"N 2p": 34, "O 2p": 21, "Cl 3p": 12, "Zn 3d": 11, "H 1s": 8, "C 2p": 7, "the rest": 6}, "shares_of_the_lowest_empty_state_percent": {"C 2p": 22, "H 1s": 9, "Cl 3p": 5, "O 2p": 2, "N 2p": 1, "the rest": 61}}, "structure": {"cell": {"a": 7.28, "b": 7.918, "c": 8.223, "alpha": 89.15, "beta": 76.48, "gamma": 74.9}, "sites": [["N", "2i", 0.1509, 0.215, 0.2652], ["H", "2i", 0.0452, 0.9365, 0.6534], ["H", "2i", 0.0734, 0.7599, 0.5115], ["H", "2i", 0.0508, 0.4832, 0.3276], ["H", "2i", 0.1827, 0.8501, 0.2446], ["H", "2i", 0.231, 0.5505, 0.6938], ["H", "2i", 0.2206, 0.5426, 0.9695], ["H", "2i", 0.2328, 0.8653, 0.9685], ["H", "2i", 0.2424, 0.3722, 0.4215], ["H", "2i", 0.3019, 0.0323, 0.4143], ["H", "2i", 0.3391, 0.7284, 0.6679], ["H", "2i", 0.3445, 0.5617, 0.183], ["H", "2i", 0.443, 0.8028, 0.1756], ["H", "2i", 0.4487, 0.0928, 0.2314], ["H", "2i", 0.4795, 0.3407, 0.1431], ["Zn", "2i", 0.1371, 0.2169, 0.0069], ["C", "2i", 0.0441, 0.7994, 0.6445], ["C", "2i", 0.1888, 0.3811, 0.3066], ["C", "2i", 0.2036, 0.691, 0.7237], ["C", "2i", 0.3051, 0.9032, 0.1844], ["C", "2i", 0.3097, 0.0618, 0.2825], ["C", "2i", 0.3332, 0.4298, 0.1607], ["O", "2i", 0.1531, 0.7211, 0.9005], ["O", "2i", 0.2707, 0.4198, 0.0098], ["O", "2i", 0.2843, 0.9538, 0.0201], ["Cl", "2i", 0.1785, 0.2022, 0.7269]], "relaxed_in": "r²SCAN+rVV10", "starting_structure": "a measured one from the Crystallography Open Database"}, "ground_state": {"method": "r²SCAN+rVV10", "program": "our DFT code", "energy_above_hull_meV_per_atom": 157, "magnetic_order": "none"}, "notes_on_the_results": {"notes": ["The rest of the states lies in shells that aren't named, such as most elements' outer s, or in no orbital, as between the atoms. At the conduction-band bottom it is so large that the named shells are a poor description. Most metals' empty p shells aren't projected on, so their neighbours' counts and shares take in part of that weight."]}, "run_times": {"this_property": ["Our DFT code, r²SCAN+rVV10 single point with density of states (52 atoms, 4×4×4 k-mesh, 448-point k-mesh for the density of states): 2.7 min on 16 vCPUs (Intel Xeon)."]}}